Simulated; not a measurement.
{"formula": "RbNaOs2O8", "space_group": "C2/m", "property": "magnetic ground state among collinear orders", "method": {"name": "r²SCAN", "program": "dft", "known_error": "On insulators without a U in our tests, it told rightly whether a magnet has a net moment or is an antiferromagnet in 124 of 135, missed measured ordered moments by 0.4 μB on average, and gave an order to 9 of 22 that really have none. Its competing phases and elements may have used any of our builds. Put on one zero, their energies agreed within 0.13 meV per atom in nine of ten, but about one magnetic run in fifty ended in another state."}, "notes": ["The moments are spins alone, and a site's is that within a sphere whose radius is about 0.4 of its atom's shortest bond. That holds only a third to three quarters of a 4d or 5d ion's spin.", "A label such as O2 counts that element's sites, in the structure's order.", "The values with spin–orbit coupling rest on a further run, with no atom moved and the spins started along c. All the others leave it out.", "The magnetic orders were compared without spin–orbit coupling, which is strong on Os, and can change which is lowest."], "caution": "Some of these results are doubtful; see the notes after them.", "structure": {"cell": {"a": 10.446, "b": 5.928, "c": 7.674, "beta": 90.45}, "sites": [["Rb", "2a", 0, 0, 0], ["Na", "2c", 0, 0, 0.5], ["Os", "4i", 0.33, 0, 0.2329], ["O", "4i", 0.1727, 0, 0.3051], ["O", "4i", 0.3199, 0, 0.006], ["O", "8j", 0.0838, 0.2653, 0.6965]], "relaxed_in": "r²SCAN", "starting_structure": "a calculated one from the Alexandria database"}, "values": {"magnetic_order": "antiferromagnetic", "kind_of_order_is_decided_in_this_method": false, "net_moment_μB_per_formula_unit": 0.0, "site_moments_μB": {"Os": [0.31, -0.31], "O2": [0.11, -0.11], "O3": [0.09, -0.09], "O1": [0.09, -0.09]}, "with_spin_orbit": {"sizes_of_spin_moments_μB": {"Os": 0.3}}, "without_it_on_the_same_k_points": {"sizes_of_spin_moments_μB": {"Os": 0.31}}, "list_of_orders": [{"order": "parallel spins", "energy_meV_per_magnetic_atom": 0}, {"order": "the ground state's order (spins opposed in 1/3 of the Os–Os pairs at 4.97 Å and 2/3 at 5.37 Å)", "energy_meV_per_magnetic_atom": 0.2}, {"order": "spins opposed in 1/3 of the Os–Os pairs at 4.97 Å and 1/3 at 5.37 Å", "energy_meV_per_magnetic_atom": 0.7}, {"order": "spins opposed in 2/3 of the Os–Os pairs at 4.97 Å and 1/3 at 5.37 Å", "energy_meV_per_magnetic_atom": 2.9}, {"order": "spins opposed in all of the Os–Os pairs at 4.97 Å and none at 5.37 Å", "energy_meV_per_magnetic_atom": 4.5}]}, "ground_state": {"method": "r²SCAN", "program": "dft", "energy_above_hull_meV_per_atom": 47}, "notes_on_the_results": {"notes": ["By their coarse meshes of k-points, the list's energies can be several meV off.", "The crystal's relaxation began in space group P-3m1 with 12 atoms in the primitive cell, and didn't keep that symmetry.", "The magnetic order is undecided, since the lowest states are too close to rank with confidence. One of them has a net moment of 2.0 μB per formula unit, and the values are for another. Spins are parallel out to 4.93 Å, and opposed in all of the Os–Os pairs at 5.06 Å and in all at 5.34 Å.", "This is the lowest state found from 11 collinear starts. The list's distances and energies, per Os, are from rougher runs with fewer k-points, on the structure to which parallel spins first relaxed. With the two compared states relaxed and with the full k-points, this state lies 0.8 meV per Os below parallel spins. The list leaves out further states, from +6.5 up.", "The starting structure's symmetry leaves electrons in a partly filled degenerate level, which this order's lower symmetry splits. Parallel spins weren't found with the same distortion, so the small difference between the two may hold more than a coupling of the spins.", "Without a U, the gap in r²SCAN of a compound with moments on an open d shell can be several times too narrow."]}}